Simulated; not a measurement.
{"fragment": "cyclo[CCHCHCHCH]", "formula": "C5H4", "face": "RhAl(110)", "about": "Part of a network of reactions for the thermal atomic layer deposition of RhAl on itself. The slab was cut from the crystal at rev-vdW-DF2's lattice (a = 2.990 Å), and is 6.4 Å thick, with its lowest 50% of atoms held and Al and Rh outermost. In rev-vdW-DF2 it had the lowest surface energy of 8 endings of 5 low-index faces that aren't polar, each in its smallest cell, at chemical potentials midway between those of the film's equilibria with its two neighbouring solids. In rev-vdW-DF2's tests of this slab with Cl, CO and an adatom, a finer k-mesh than the energies' moved an energy of adsorption by up to 0.04 eV (2.3%), a wider cell (where the site was the same) by 0.009 eV (0.5%), and more held layers by 0.06 eV (3.7%), where the percentages are of those energies' mean size.", "method": "Plane-wave PAW DFT. rev-vdW-DF2 made the structures and vibrations, from starts that learned potentials proposed, and r²SCAN+rVV10, optB88-vdW and RPBE are single points on those structures. optB88-vdW is close kin to rev-vdW-DF2, so their agreement shows little, and RPBE has no dispersion, so it binds large fragments too weakly. A star marks what is adsorbed. Each fragment is alone in its cell on a clean face, where a film that grows is crowded and rough. Energies are electronic, with no zero-point energy unless they say so. The slab is Al32Rh32, with its lowest 32 atoms held, in a cell of 1.01 nm² by 22.5 Å, with a dipole correction. Its k-mesh is 2×2 shifted for structures and 3×3 for energies, which are extrapolated from a Gaussian smearing of 0.2 eV. Each energy had a search for lower electronic states. rev-vdW-DF2's also tested for a magnet, and the other methods have spin only where it found one. Free molecules and solids were relaxed in rev-vdW-DF2 too, in cells and meshes of their own, and each method has one cutoff for them and the slab. Atoms count as bonded within 1.22 times the sum of their covalent radii plus 0.1 Å, and hollows of different stacking aren't told apart. Wavenumbers are with the slab held still, so by the reduced mass the stretch of a bond to one of its atoms is too low, by up to about half where that atom is much the lighter.", "search": "The learned potential PET-MAD relaxed 112 starts, which were made by docking it at random sites. It then tried 96 changes to the lowest. Another learned potential relaxed 144 more starts. DFT relaxed 5 of the proposed structures.", "known_errors": ["Against 9 binding energies of H, O and small molecules on Ru, Rh and Ir, derived from measurements, the mean absolute error was 0.33 eV (29% of the mean size) in rev-vdW-DF2, 0.49 (43%) in r²SCAN+rVV10, 0.33 (29%) in optB88-vdW and 0.29 (25%) in RPBE. In rev-vdW-DF2, all of them were too strong. RPBE's error is mostly that of NH₃ and two alkanes, which it binds too weakly or not at all. In rev-vdW-DF2, 7 differences between them of over 0.2 eV (0.61 on average) were 25% off, and 100% had the right sign. So rev-vdW-DF2 missed our pass mark (0.2 eV and 25%, with differences under 50% off and 85% right in sign). Trends between faces are barely tested. No measured case had a halogen, a precursor or a large ligand, or was on Mo or a compound.", "A random 75 early fragments were searched again, about three times as hard and from another seed. In rev-vdW-DF2 that found a state over 0.1 eV lower (3% of a mean formation energy) in 6 of them, by at most 0.8 eV. The larger ones among them had had about 50 to 65 starts on PET-MAD, where later ones have 112."], "formation_energy_eV": {"reaction": "5 CH4(g) → cyclo[CCHCHCHCH]* + 8 H2(g)", "rev-vdW-DF2": 5.82, "r²SCAN+rVV10": 6.56, "optB88-vdW": 5.81, "RPBE": 7.43, "range": "1.62 eV, 25% of their mean size (0.75 eV without RPBE)", "signs": "agree"}, "in_rev-vdW-DF2": {"bonded": "C to 1 Al; C to 1 Rh (×2)", "bonds_to_the_slab_Å": {"C1–Al(s)": [1.98], "C2–Rh(s)": [2.23], "C8–Rh(s)": [2.23]}, "own_bonds_Å": {"C1–C2": 1.46, "C2–H3": 1.09, "C2–C4": 1.46, "C4–H5": 1.09, "C4–C6": 1.38, "C6–H7": 1.09, "C1–C8": 1.46, "C6–C8": 1.46, "C8–H9": 1.09}, "bader_charge_e": -0.98, "bader_charges_e": {"C1": -0.69, "C2": -0.13, "H3": 0.04, "C4": -0.1, "H5": 0.04, "C6": -0.1, "H7": 0.04, "C8": -0.13, "H9": 0.04}, "work_function_eV": {"clean": 5.05, "with_it": 4.75}, "d_band_centre_of_the_bonded_atoms_when_clean_eV": -1.61, "largest_move_of_a_slab_atom_Å": 0.32, "poses_and_their_eV_above_it_on_the_structures_mesh": [["C to 1 Al; C to 1 Rh (×2)", 0.0], ["C to 1 Al and 1 Rh; C to 1 Rh; C to 1 Al", 0.15], ["C to 1 Al and 1 Rh; C to 1 Al; C to 1 Rh", 0.15], ["C to 1 Al and 1 Rh (×2); C to 1 Rh", 0.38]], "structure_Å": "C1 0.00 0.00 1.68; C2 -0.02 -1.41 2.06; H3 -0.94 -1.91 2.37; C4 1.26 -1.73 2.67; H5 1.53 -2.70 3.09; C6 2.06 -0.60 2.68; H7 3.06 -0.52 3.09; C8 1.31 0.50 2.06; H9 1.48 1.53 2.37; Al(s) -1.14 0.80 0.27; Rh(s) -0.07 -1.80 -0.13; Rh(s) 1.67 0.66 -0.14"}, "run_times": ["a search for a fragment's poses with the learned potential PET-MAD (73 atoms): 447 s on 16 vCPUs (Intel Xeon).", "relaxations with a learned potential, and not DFT (73 atoms): 20 s on one shared H100.", "rev-vdW-DF2 relaxation of a slab, 6 runs (64 to 73 atoms): 21 to 173 s each on 16 vCPUs (AMD EPYC, Intel Xeon).", "rev-vdW-DF2 single point on a slab, with a search for lower electronic states, 3 runs (64 to 73 atoms): 12 to 408 s each on 16 vCPUs (AMD EPYC, Intel Xeon).", "r²SCAN+rVV10 single point on a slab, with a search for lower electronic states, 2 runs (64 to 73 atoms): 55 to 80 s each on 16 vCPUs (AMD EPYC).", "optB88-vdW single point on a slab, with a search for lower electronic states, 2 runs (64 to 73 atoms): 19 to 26 s each on 16 vCPUs (AMD EPYC).", "RPBE single point on a slab, with a search for lower electronic states, 2 runs (64 to 73 atoms): 16 to 21 s each on 16 vCPUs (AMD EPYC).", "rev-vdW-DF2 force constants of an adsorbate by finite differences in the DFT code, 2 runs (73 atoms): 254 to 400 s each on 16 vCPUs (AMD EPYC, Intel Xeon)."]}